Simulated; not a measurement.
{"reaction": "[MoO₂(OH)₂(H₂O)] + C₃H₆O₃ ⇌ [MoO₂(C₃H₅O₃)(OH)(H₂O)] + H₂O", "what": "Exchange of hydroxide, oxide or water for C₃H₆O₃, to give Mo(VI) with 1 × L-lactate, at a net charge of 0", "ligand": {"name": "L-lactate", "as_a_neutral_molecule": "C₃H₆O₃", "SMILES_without_its_movable_protons,_and_with_its_donors_numbered": "[O-:1][C@@H](C)C([O-:2])=[O:3]"}, "about": "An equilibrium in water at 25 °C and infinite dilution, of the sort that decides what wet etches, cleans and polishes dissolve and keep in solution. A complex here has one central atom, and is given in its lowest form found, with whatever number of bound waters that has. Ions and ligands are crossed to fill series, so many of these species would really precipitate, polymerise or react further, or form too slowly to be seen, and none of that is considered.", "series": ["Exchange of hydroxide, oxide or water for C₃H₆O₃, to give M(VI) with 1 × L-lactate, at a net charge of 0", "Exchange of hydroxide, oxide or water for L, with a charge of 0, to give Mo(VI) with 1 × L, at a net charge of 0", "Exchange of hydroxide, oxide or water for C₃H₆O₃, to give Mo(VI) with n × L-lactate, at a net charge of 0", "Exchange of hydroxide, oxide or water for C₃H₆O₃, to give Mo(VI) with 1 × L-lactate, at a net charge of q"], "method": {"solvent": "There are two models of the water, both inside a continuum. The fuller one gives each solute 12 explicit outer waters, beyond any that are bound to its centre. The other has no outer waters. The continuum has no hydrogen bonds, and hydrates small or highly charged ions too weakly, so without outer waters a reaction that neutralises charge is often too favourable by many powers of ten.", "structures": "The learned potential OrbMol-v2, with a cheap continuum and corrections from DFT, searched the number of bound waters, the donors, the protons' places, the shape and the conformation. The lowest forms were then relaxed in B3LYP-D4 by PySCF, in C-PCM water with SMD's radii, with def2-SVP on H to F, def2-TZVP on heavier atoms (less the main groups' f functions), and diffuse functions on N, chalcogens and halogens. They were ranked by their free energy in ωB97M-V, the main method, less 8 kJ/mol for each bound water, which is our estimate of its gain from outer waters. The lowest was given outer waters, as were any close second and any likely form with one or two more bound waters, which may last only among outer ones. The lowest of those was then taken, by that method and the potential's vibrations, or by DFT's own where those were in doubt. It's used in every method. The model with no outer waters uses the form from which that cluster was begun, which needn't be its own lowest. Except under its clusters, a species is described below as it is with no outer waters.", "outer_waters": "The learned potential searched about 250 arrangements of the outer waters on that form, and B3LYP-D4 relaxed the whole of the likeliest cluster in which the solute keeps its protons and ligands. Its vibrations are from one-sided differences of DFT's forces, less the potential's estimate of their anharmonic error. A solute X has the chemical potential of X(H₂O)₁₂, less that of (H₂O)₁₂ at a twelfth of the liquid's concentration. One minimum so stands for the liquid's many arrangements. Bound waters may come off as it relaxes, which leaves more than 12 outer ones, and those further ones are subtracted at water's own chemical potential. The solute's conformation isn't searched again among the waters, so it may keep an inner hydrogen bond that they would really open. A free ligand, or an ion with only water's ligands, usually has the mean of two or three independent searches. Any CCSD(T) value with outer waters is ωB97M-V's, plus what CCSD(T) changes in the reaction without them, in which each proton is for this counted as H₃O⁺ less H₂O. There is none if a species has another form among the waters.", "free_energies": "All methods share the terms for nuclear motion: a rigid rotor with B3LYP-D4's unscaled harmonic vibrations, from differences of its forces, with Grimme's free-rotor entropy for modes under about 100 cm⁻¹. Small imaginary wavenumbers, which waters' nearly free turns often give, count as real. The terms include the spin's multiplicity and the symmetry number, which for a complex and its clusters is that of its donors on the nearest ideal polyhedron, halved if it's chiral and its ligand isn't. A linear complex has the whole molecule's, if that is larger. Other forms, conformers and orbital degeneracy aren't counted. Solutes are at 1 mol/L, and water is the pure liquid.", "stand_ins": "So it searched again, with a closed-shell element standing in for the centre, for the outer waters of [MoO₂(OH)₂(H₂O)], and for the outer waters of [MoO₂(C₃H₅O₃)(OH)(H₂O)]. DFT relaxed both results with the real element, and the second was taken if it was clearly lower or a new form.", "energies": "Final energies are single points by PySCF, in the def2-TZVPD basis with density fitting, in SMD's continuum of water at 25 °C, with SMD18's radii for Br and I and at least 2 Å for each metal. Elements past Kr have def2's scalar-relativistic core potentials, and there is no other relativity, no spin–orbit coupling and no counterpoise correction. The second continuum is C-PCM, with 1.2 times the van der Waals radii (1.32 Å for H, and at least 2.4 Å for metals) and no surface tensions. The values in a vacuum are on the same structures. There most ions with two or more negative charges don't bind their last electrons, which only the basis holds in. CCSD(T) is a composite estimate of its basis limit in a vacuum, with ωB97M-V's solvation energy added: Hartree–Fock in quadruple zeta, MP2's correlation extrapolated from triple and quadruple zeta (both by PySCF), and Psi4's DLPNO-CCSD(T) less its local MP2 in triple zeta, with its normal cut-offs, but for a tight one on pairs and looser ones on triples. The bases are jun-cc-pV(n+d)Z for H, B to F and Al to Cl, cc-pwCVnZ for the d block, and aug-cc-pwCVnZ less its highest diffuse shell for the heavier p block, with core potentials from Cu on. The d block's outer cores and the heavier p block's d shells are correlated, and other cores are frozen. On 14 small reactions of ours, the local approximation was 0.014 eV (0.6% of their mean size) from canonical CCSD(T) on average, and at most 0.04 eV (3%), and bound every complex a little too weakly. The local approximation can err more for a metal's oxo ions than for other species. On seven such reactions it was within 0.04 eV of canonical CCSD(T) for four, and off by 1.0, 2.2 and 2.3 powers of ten for the rest, the last being for HMnO₄'s pKa with no outer waters, which it puts at −2.0 against the canonical −4.3 (about 50% off).", "water": "With outer waters, a water molecule's chemical potential is the step from (H₂O)₁₂ to (H₂O)₁₃, by the means of about 16 searches of each. Without them, it's that of one molecule in the continuum, at 55.34 mol/L.", "properties": "Charges, spins and Wiberg's bond orders are of ωB97M-V's orbitals in SMD, in intrinsic atomic orbitals that are built on the free atoms' Hartree–Fock orbitals. The frontier levels are that calculation's too, where the lowest empty one is often a diffuse state, and the dipole is about the centre of mass.", "tests": "Of 464 species that were searched again with twice the starts, 13 came out over 14 kJ/mol lower with outer waters, which is 2.5 powers of ten in a constant, and 13 as much higher. The largest fall was 25 kJ/mol. Of 925 searches of outer waters on ions that had several, 1 ended over 25 kJ/mol above their middle one, or the lower of two. Such a stray is left out, but wouldn't be noticed in a complex with a ligand, which nearly always has only one. In 189 reactions with no outer waters, ωB97M-V/def2-QZVPPD was 2.9 kJ/mol from the main method on average (4.2% of their free energies' mean size). In 189 reactions with no outer waters, ωB97M-V by Psi4 was 0.9 kJ/mol from the main method on average (1.3% of their free energies' mean size).", "runs": "The runs below include those on rival forms, whose warnings needn't apply to the forms that are used."}, "results": [{"model": "with 12 outer waters", "equation": "[MoO₂(OH)₂(H₂O)] + C₃H₆O₃ ⇌ [MoO₂(C₃H₅O₃)(OH)(H₂O)] + H₂O", "known_error": "We found too few measured constants of this sort to check it. As a rough guide, this is the check of our binding constants. Against 553 binding constants that were measured, or follow from measured constants, ωB97M-V's values with 12 outer waters were 2.5 powers of ten off on average (50% of their mean size), with a mean error of +1.8.", "scatter": "Independent searches of one solute's outer waters scatter by about 6 kJ/mol, which here is a standard deviation of about 1.4 in the value.", "log₁₀ K of exchange": {"ωB97M-V": 6.0, "PBE0-D3(BJ)": 4.9, "r²SCAN-D4": 5.5, "CCSD(T)": 7.0}, "agreement": "The 4 methods agree in sign, and span 2.1, or 35% of ωB97M-V's value. They share the structures and the model of the water, whose errors aren't in that spread."}, {"model": "with no outer waters", "equation": "[MoO₂(OH)₂(H₂O)] + C₃H₆O₃ ⇌ [MoO₂(C₃H₅O₃)(OH)(H₂O)] + H₂O", "known_error": "We found too few measured constants of this sort to check it. As a rough guide, this is the check of our binding constants. Against 553 binding constants that were measured, or follow from measured constants, ωB97M-V's values with no outer waters were 9.3 powers of ten off on average (185% of their mean size), with a mean error of +9.3.", "log₁₀ K of exchange": {"ωB97M-V": 1.4, "PBE0-D3(BJ)": 1.1, "r²SCAN-D4": 1.9, "LC-ωPBE-D3(BJ)": 1.7, "CCSD(T)": 2.5}, "agreement": "The 5 methods agree in sign, and span 1.4, or 100% of ωB97M-V's value. They share the structures and the model of the water, whose errors aren't in that spread.", "in_another_continuum": {"ωB97M-V in C-PCM": 2.4}}], "free_energy's_parts_kJ_per_mol": {"ωB97M-V energy in a vacuum": -37.1, "ωB97M-V SMD solvation": 7.9, "B3LYP-D4 nuclear motion, with spin and symmetry": 21.2, "total with no outer waters": -8.0, "ωB97M-V change to the model with outer waters": -26.0, "total with 12 outer waters": -34.0}, "species": [{"species": "[MoO₂(OH)₂(H₂O)]", "spin": "singlet", "coordination_number": 5, "shape": "distorted trigonal bipyramidal", "opposite_each_other": ["H₂O and O"], "bonds_to_the_centre": [{"donor": "O", "B3LYP-D4_lengths_Å": [1.7, 1.703], "ωB97M-V_bond_orders": [1.75, 1.68]}, {"donor": "OH", "B3LYP-D4_lengths_Å": [1.896, 1.897], "ωB97M-V_bond_orders": [0.8, 0.8]}, {"donor": "H₂O", "B3LYP-D4_lengths_Å": [2.483], "ωB97M-V_bond_orders": [0.14]}], "ωB97M-V_charges_e": {"Mo": 1.93, "O, on average": -0.63, "OH, on average": -0.39, "H₂O": 0.1}, "most_positive_proton": {"on": "O", "ωB97M-V_charge_e": 0.43, "B3LYP-D4_bond_length_Å": 0.971}, "ωB97M-V_levels_eV": {"highest filled": -11.196, "lowest empty": 0.038}, "ωB97M-V_dipole_D": 10.47, "ωB97M-V_SMD_solvation_energy_kJ_per_mol": -120.3, "CCSD_T1_diagnostic": 0.0241, "B3LYP-D4_zero_point_energy_kJ_per_mol": 149.5, "symmetry_number": 1, "searched": {"relaxations by the learned potential": 264, "constitutions ranked by DFT": 19, "forms that DFT began to relax": 7}, "other_forms": [{"form": "[MoO₂(OH)₂]", "spin": "singlet", "shape": "tetrahedral", "donors": {"O": 2, "OH": 2}, "free_energy_above_it_with_no_outer_waters_kJ_per_mol": {"ωB97M-V": -6.1, "PBE0-D3(BJ)": -9.2, "r²SCAN-D4": -2.3, "LC-ωPBE-D3(BJ)": -9.4}}, {"form": "[MoO₂(OH)₂(H₂O)₂]", "spin": "singlet", "shape": "octahedral", "donors": {"O": 2, "OH": 2, "H₂O": 2}, "free_energy_above_it_with_no_outer_waters_kJ_per_mol": {"ωB97M-V": 10.7, "PBE0-D3(BJ)": 14.3, "r²SCAN-D4": 7.0, "LC-ωPBE-D3(BJ)": 12.9}}], "forms_compared_with_outer_waters": {"about": "Each is from its own search, and as DFT left it. Their free energies are by ωB97M-V and the learned potential's vibrations, and are unsure by about 10 kJ/mol. ", "forms": [{"form": "[MoO₂(OH)₂(H₂O)]", "spin": "singlet", "shape": "trigonal bipyramidal", "donors": {"O": 2, "OH": 2, "H₂O": 1}, "free_energy_kJ_per_mol": 0}, {"form": "[MoO₂(OH)₂(H₂O)₂]", "spin": "singlet", "shape": "octahedral", "donors": {"O": 2, "OH": 2, "H₂O": 2}, "free_energy_kJ_per_mol": 9}]}, "its_clusters_with_outer_waters": [{"hydrogen_bonds_given_to_the_outer_waters": 4, "hydrogen_bonds_taken_from_them": 5, "ωB97M-V_charge_on_them_e": 0.09, "B3LYP-D4_bonds_to_the_centre_Å": {"O": [1.704, 1.709], "OH": [1.871, 1.904], "H₂O": [2.471]}, "ωB97M-V_chemical_potential_less_that_with_no_outer_waters_kJ_per_mol": 11.8}, {"hydrogen_bonds_given_to_the_outer_waters": 4, "hydrogen_bonds_taken_from_them": 5, "ωB97M-V_charge_on_them_e": 0.13, "B3LYP-D4_bonds_to_the_centre_Å": {"O": [1.706, 1.715], "OH": [1.875, 1.879], "H₂O": [2.465]}, "ωB97M-V_chemical_potential_less_that_with_no_outer_waters_kJ_per_mol": 10.9}]}, {"species": "C₃H₆O₃", "spin": "singlet", "the_ligands'_movable_protons_are_on": {"alcohol O": 1, "carboxyl O": 1}, "most_positive_proton": {"on": "O", "ωB97M-V_charge_e": 0.423, "B3LYP-D4_bond_length_Å": 0.983}, "ωB97M-V_most_negative_donor's_charge_e": -0.63, "ωB97M-V_levels_eV": {"highest filled": -10.341, "lowest empty": 0.957}, "ωB97M-V_dipole_D": 5.71, "ωB97M-V_SMD_solvation_energy_kJ_per_mol": -52.0, "CCSD_T1_diagnostic": 0.0137, "B3LYP-D4_zero_point_energy_kJ_per_mol": 247.4, "symmetry_number": 1, "searched": {"relaxations by the learned potential": 132, "constitutions ranked by DFT": 1, "forms that DFT began to relax": 4}, "its_clusters_with_outer_waters": [{"hydrogen_bonds_given_to_the_outer_waters": 2, "hydrogen_bonds_taken_from_them": 3, "ωB97M-V_charge_on_them_e": 0.04, "ωB97M-V_chemical_potential_less_that_with_no_outer_waters_kJ_per_mol": 10.1}, {"hydrogen_bonds_given_to_the_outer_waters": 2, "hydrogen_bonds_taken_from_them": 3, "ωB97M-V_charge_on_them_e": 0.05, "ωB97M-V_chemical_potential_less_that_with_no_outer_waters_kJ_per_mol": 19.7}, {"hydrogen_bonds_given_to_the_outer_waters": 2, "hydrogen_bonds_taken_from_them": 3, "ωB97M-V_charge_on_them_e": 0.04, "ωB97M-V_chemical_potential_less_that_with_no_outer_waters_kJ_per_mol": 4.3}]}, {"species": "[MoO₂(C₃H₅O₃)(OH)(H₂O)]", "spin": "singlet", "coordination_number": 6, "shape": "distorted octahedral", "opposite_each_other": ["H₂O and O", "O and carboxyl O of C₃H₅O₃"], "bonds_to_the_centre": [{"donor": "alcohol O of C₃H₅O₃", "B3LYP-D4_lengths_Å": [1.933], "ωB97M-V_bond_orders": [0.71]}, {"donor": "carboxyl O of C₃H₅O₃", "B3LYP-D4_lengths_Å": [2.375], "ωB97M-V_bond_orders": [0.18]}, {"donor": "O", "B3LYP-D4_lengths_Å": [1.706, 1.709], "ωB97M-V_bond_orders": [1.71, 1.69]}, {"donor": "OH", "B3LYP-D4_lengths_Å": [1.919], "ωB97M-V_bond_orders": [0.75]}, {"donor": "H₂O", "B3LYP-D4_lengths_Å": [2.427], "ωB97M-V_bond_orders": [0.16]}], "ωB97M-V_charges_e": {"Mo": 1.87, "C₃H₅O₃": -0.3, "H₂O": 0.11, "O, on average": -0.63, "OH": -0.41}, "the_ligands'_movable_protons_are_on": {"carboxyl O": 1}, "most_positive_proton": {"on": "O", "ωB97M-V_charge_e": 0.444, "B3LYP-D4_bond_length_Å": 0.978}, "ωB97M-V_levels_eV": {"highest filled": -10.463, "lowest empty": 0.229}, "ωB97M-V_dipole_D": 14.32, "ωB97M-V_SMD_solvation_energy_kJ_per_mol": -133.7, "CCSD_T1_diagnostic": 0.0215, "B3LYP-D4_zero_point_energy_kJ_per_mol": 337.7, "symmetry_number": 1, "searched": {"relaxations by the learned potential": 176, "constitutions ranked by DFT": 32, "forms that DFT began to relax": 9}, "other_forms": [{"form": "[MoO₂(C₃H₅O₃)(OH)]", "spin": "singlet", "shape": "trigonal bipyramidal", "donors": {"alcohol O of C₃H₅O₃": 1, "carboxyl O of C₃H₅O₃": 1, "O": 2, "OH": 1}, "the_ligands'_movable_protons_are_on": {"carboxyl O": 1}, "free_energy_above_it_with_no_outer_waters_kJ_per_mol": {"ωB97M-V": -2.8, "PBE0-D3(BJ)": -6.8, "r²SCAN-D4": 0.6, "LC-ωPBE-D3(BJ)": -5.4}}, {"form": "[MoO(C₃H₄O₃)(OH)₂(H₂O)]", "spin": "singlet", "shape": "octahedral", "donors": {"alcohol O of C₃H₄O₃": 1, "carboxyl O of C₃H₄O₃": 1, "OH": 2, "O": 1, "H₂O": 1}, "free_energy_above_it_with_no_outer_waters_kJ_per_mol": {"ωB97M-V": 13.1, "PBE0-D3(BJ)": 7.7, "r²SCAN-D4": 1.8, "LC-ωPBE-D3(BJ)": 12.0}}], "B3LYP-D4_harmonic_wavenumbers_cm⁻¹": "41 69 103 119 142 154 177 193 206 211 233 250 263 273 306 338 371 412 431 520 551 565 582 600 664 748 756 833 906 951 970 1062 1106 1141 1203 1296 1321 1372 1429 1440 1474 1572 1696 3038 3046 3143 3147 3672 3753 3774 3833", "B3LYP-D4_atoms_Å": "Mo 0.000 0.000 0.000; O -1.359 0.339 1.332; C -1.622 -0.394 2.502; C -2.961 -1.129 2.413; C -0.468 -1.355 2.701; O -0.472 -2.053 3.807; O 0.407 -1.447 1.839; H -1.632 0.290 3.370; H -3.759 -0.392 2.245; H -2.952 -1.849 1.581; H -3.167 -1.664 3.351; O 1.154 1.444 1.573; O -0.726 -1.290 -0.854; O 1.854 -0.397 -0.297; O -0.213 1.379 -0.981; H 0.299 -2.654 3.846; H 0.642 1.645 2.374; H 1.994 1.075 1.888; H 2.174 -1.278 -0.044", "forms_compared_with_outer_waters": {"about": "Each is from its own search, and as DFT left it. Their free energies are by ωB97M-V and the learned potential's vibrations, and are unsure by about 10 kJ/mol. ", "forms": [{"form": "[MoO₂(C₃H₅O₃)(OH)(H₂O)]", "spin": "singlet", "shape": "octahedral", "donors": {"alcohol O of C₃H₅O₃": 1, "carboxyl O of C₃H₅O₃": 1, "H₂O": 1, "O": 2, "OH": 1}, "the_ligands'_movable_protons_are_on": {"carboxyl O": 1}, "free_energy_kJ_per_mol": 0}, {"form": "[MoO₂(C₃H₅O₃)(OH)]", "spin": "singlet", "shape": "trigonal bipyramidal", "donors": {"alcohol O of C₃H₅O₃": 1, "carboxyl O of C₃H₅O₃": 1, "O": 2, "OH": 1}, "the_ligands'_movable_protons_are_on": {"carboxyl O": 1}, "free_energy_kJ_per_mol": 26}]}, "its_clusters_with_outer_waters": [{"hydrogen_bonds_given_to_the_outer_waters": 4, "hydrogen_bonds_taken_from_them": 4, "ωB97M-V_charge_on_them_e": 0.15, "B3LYP-D4_bonds_to_the_centre_Å": {"alcohol O of C₃H₅O₃": [1.942], "carboxyl O of C₃H₅O₃": [2.279], "O": [1.71, 1.719], "OH": [1.922], "H₂O": [2.375]}, "ωB97M-V_chemical_potential_less_that_with_no_outer_waters_kJ_per_mol": -12.3}], "the_first_cluster's_B3LYP-D4_atoms_Å": "Mo 0.000 0.000 0.000; O -1.364 0.629 1.230; C -1.559 0.229 2.565; C -2.992 -0.242 2.809; C -0.538 -0.852 2.850; O -0.462 -1.363 4.039; O 0.211 -1.197 1.928; H -1.327 1.074 3.241; H -3.686 0.575 2.567; H -3.225 -1.112 2.177; H -3.127 -0.517 3.865; O 1.227 1.538 1.330; O -0.838 -1.293 -0.762; O 1.777 -0.714 -0.164; O -0.022 1.280 -1.134; H 0.329 -2.015 4.065; H 2.047 1.907 0.899; H 1.503 1.266 2.236; H 1.870 -1.713 -0.264; O 0.522 -7.174 2.150; H 0.555 -6.199 1.989; H -0.205 -7.293 2.779; O -1.730 -3.490 0.756; H -1.458 -2.711 0.224; H -2.275 -3.121 1.467; O 2.246 -3.303 -0.326; H 1.701 -3.754 0.366; H 3.154 -3.276 0.048; O 4.762 -2.821 0.859; H 4.366 -2.244 1.552; H 5.274 -3.495 1.332; O 3.174 -1.162 2.335; H 2.654 -0.938 1.533; H 3.037 -0.396 2.931; O 0.683 -4.469 1.641; H -0.205 -4.108 1.395; H 0.961 -3.972 2.441; O 3.402 2.573 0.148; H 3.664 1.850 -0.483; H 4.140 2.647 0.772; O 1.609 -2.898 3.796; H 2.238 -2.319 3.289; H 2.104 -3.260 4.547; O -0.438 3.719 1.873; H 0.163 4.389 2.232; H 0.143 2.952 1.667; O 3.801 0.498 -1.529; H 4.598 -0.042 -1.317; H 3.054 0.021 -1.093; O 5.995 -1.099 -0.905; H 6.676 -0.609 -0.421; H 5.626 -1.738 -0.249; O 2.145 0.911 3.861; H 1.515 0.551 4.505; H 2.569 1.661 4.307"}], "run_times": ["a search by a learned potential (OrbMol-v2, with a cheap continuum), with single points by B3LYP-D4 in C-PCM water in PySCF, 3 runs (3 to 13 atoms): 18 to 114 s each on 8 vCPUs (AMD EPYC).", "relaxation of the likeliest forms by B3LYP-D4 in C-PCM water, in PySCF, 3 runs (13 to 19 atoms): 57 to 733 s each on 8 vCPUs (AMD EPYC, Intel Xeon).", "a search by a learned potential (OrbMol-v2, with a cheap continuum), with single points and forces by B3LYP-D4 in C-PCM water in PySCF, 2 runs (16 to 25 atoms): 176 to 589 s each on 8 vCPUs (AMD EPYC, Intel Xeon).", "relaxation of the likeliest forms by B3LYP-D4 in C-PCM water, in PySCF, 2 runs (3 to 12 atoms): 17 to 184 s each on 4 vCPUs (AMD EPYC).", "vibrations by B3LYP-D4 in C-PCM water, in PySCF, 4 runs (3 to 12 atoms): 5 to 217 s each on 4 vCPUs (AMD EPYC).", "def2-TZVPD single points in PySCF, in four functionals in SMD water, and in ωB97M-V also in C-PCM and a vacuum, 14 runs (3 to 19 atoms): 11 to 770 s each on 4 vCPUs (AMD EPYC).", "vibrations by B3LYP-D4 in C-PCM water, in PySCF, 4 runs (13 to 19 atoms): 215 to 424 s each on 16 vCPUs (AMD EPYC, Intel Xeon).", "a search for forms with more bound waters by a learned potential (OrbMol-v2, with a cheap continuum), with single points by B3LYP-D4 in C-PCM water in PySCF, 2 runs (16 to 22 atoms): 39 to 85 s each on 8 vCPUs (AMD EPYC).", "a search of outer waters by a learned potential (OrbMol-v2, with a cheap continuum), 9 runs (46 to 55 atoms): 484 to 1,490 s each on 32 vCPUs (AMD EPYC, Intel Xeon).", "relaxation with outer waters by B3LYP-D4 in C-PCM water, in PySCF, 15 runs (46 to 55 atoms): 517 to 2,353 s each on 16 vCPUs (AMD EPYC, Intel Xeon).", "a search of outer waters by a learned potential (OrbMol-v2, with a cheap continuum), with a closed-shell stand-in for the centre, 6 runs (46 to 55 atoms): 725 to 2,189 s each on 32 vCPUs (AMD EPYC, Intel Xeon).", "def2-TZVPD single points in PySCF, in three functionals in SMD water, 7 runs (46 to 49 atoms): 724 to 1,210 s each on 16 vCPUs (AMD EPYC, Intel Xeon).", "vibrations with outer waters by B3LYP-D4 in C-PCM water, in PySCF, 9 runs (46 to 55 atoms): 984 to 3,541 s each on 32 vCPUs (AMD EPYC, Intel Xeon).", "def2-TZVPD single points in PySCF, in three functionals in SMD water, 2 runs (52 to 55 atoms): 812 to 894 s each on 32 vCPUs (AMD EPYC)."]}